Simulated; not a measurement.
{"formula": "InAsF6", "space_group": "R-3", "property": "point defect", "of": {"defect": "interstitial F"}, "method": {"name": "r²SCAN supercell at one k-point, searched from several starting structures in PBEsol, corrected for its size, and set against HSE06's band edges", "program": "VASP 6.6.1, with our DFT code for the band edges and the permittivity, and pydefect 0.10.1 for the correction"}, "notes": ["Charges from +3 to −1 were calculated, in a supercell of 64 atoms whose images lie 10.0 Å apart. There, at one mean-value k-point, away from Γ, VASP relaxed 15 defect structures with PBEsol, and then, with r²SCAN, the best at each charge that the defect held. A relaxation stops, often at its first step in the second functional, once it is predicted to gain under 4 meV more in the first or 8 meV in the second, and that gain is counted. One that runs out of steps may have up to 50 meV left. The size correction (after Kumagai and Oba) uses a static permittivity of 14 to 29 by axis.", "Only its likeliest places were calculated, so a lower one may have been missed. Only the nearest neighbours are listed, so longer bonds may be left out.", "The remaining notes are on the crystal's structure and ground state.", "The gap of a halide in r²SCAN is typically 25 to 35% too narrow, by our tests."], "caution": "Some of these results are doubtful; see the notes after them.", "values": {"stable_charges": null, "transition_levels": null, "formation_energy_with_fermi_level_at_valence_band_top_eV": null, "formation_energy_with_fermi_level_in_mid_gap_eV": null}, "structure": {"cell": {"a": 7.447, "c": 7.561}, "sites": [["In", "3a", 0, 0, 0], ["As", "3b", 0, 0, 0.5], ["F", "18f", 0.0593, 0.2128, 0.6344]], "relaxed_in": "r²SCAN", "starting_structure": "a calculated one from the Materials Project"}, "ground_state": {"method": "r²SCAN", "program": "our DFT code", "energy_above_hull_meV_per_atom": 279, "magnetic_order": "none"}, "notes_on_the_results": {"notes": ["The band edges are HSE06's, by our DFT code, 4.8 eV apart. Aligned by the mean electrostatic potential, HSE06's valence-band top lies 0.35 eV below r²SCAN's, and its conduction-band bottom 0.50 eV above r²SCAN's, whose gap is 3.94 eV with the supercell's settings. Unless it is said below, a deep level stays put while those edges move, so its depth changes by that edge's shift.", "The defect's levels aren't settled, since at a charge of +3 and +2 the whole cell rearranged. Started from the same rearrangement, the perfect supercell gains nothing that matters in PBEsol, so the rearrangement is the defect's own, and reaches too far for this cell.", "The study goes on without counting those runs of the defect, so none of the numbers below is settled. That leaves no calculated state at a charge of +3 and +2, though one there may be stable. It may lie far lower, so any formation energy below may be far too high, and any charge beyond those that were calculated is a guess. As the Fermi level rises through the gap, the defect's charge goes from +1 to 0, then −1. (+1/0) isn't settled: it comes out 1.74 eV above the valence-band top and 3.04 eV below the conduction-band bottom, but would move towards the trapped hole's level by as much as that one is too deep. The crossing (+1/−1) doesn't depend on that, and lies 2.25 eV above the valence-band top. (0/−1) lies 2.75 eV above the valence-band top and 2.03 eV below the conduction-band bottom: its hole traps itself on a single In (one with 1 F neighbour). That comes from the closed shell's own orbital, counted from the band edge, which avoids the self-interaction that spreads such a carrier. This level moves with that edge, so HSE06's shift is no part of its depth. A missing state could only deepen the acceptor level.", "At a charge of −1, it has 2 In at 2.16 Å and 2 F at 2.49 to 2.54 Å, and one F atom has moved 1.1 Å away from it. At a charge of +1, it has 1 In at 1.91 Å, and one In atom has moved 1.3 Å away from it. At a charge of 0 the defect has the trapped hole. 63% of its orbital is on one In, with 11% on one F and 7% on another In nearby. The first In's bond to F, of 2.17 Å, shortens by 0.14 Å.", "Formation energy, not settled: 0.10 eV with the Fermi level in mid-gap (−1.64 eV at the valence-band top and −1.92 eV at the conduction-band bottom), under the conditions of growth that favour the defect most, with a chemical potential, counted from the element at 0 K, of −2.15 eV for F, in equilibrium with solid AsF₃ from the Materials Project and solid As₂F₈ (structure by analogy). Under the conditions that favour it least, it costs 0.87 eV more. Where the energy is below zero, the defect would form until it had moved the Fermi level. These energies put the crystal 279 meV per atom above its competing phases of other formulas, so it is taken as level with them, which narrows the chemical potentials' range or fixes them.", "At a charge of 0 the defect can capture an electron from the conduction-band bottom, which frees 2.03 eV. Its luminescence isn't settled, since its levels aren't, so these numbers are only for information. The atoms then move, by 7.2 amu^½ Å in mass-weighted distance, and give 1.05 eV to phonons, so the emission peaks at 0.98 eV. Of that relaxation, 0.57 eV is the correction for the cell's size, mostly for the ions' polarisation beyond it. The motion and its forces are only those within the cell. By the forces that set off that motion, the phonons' mean energy is 44 meV, and so the Huang–Rhys factor is 24. That makes the band 0.51 eV wide at half its height in the cold, and 0.61 eV at 300 K. The two states' parabolas cross 0.23 eV up, which is the classical barrier to capture without light. Any error in HSE06's gap passes into these energies.", "At a charge of +3, +2 and +1 at least one starting structure didn't settle, or rearranged the whole cell, and is left out.", "These further numbers aren't settled. States at a charge of +3 and +2 aren't counted, since the whole cell rearranged. If they are counted, then by r²SCAN's own states, at +3, +2, +1, 0 and −1, without the trapped one, (+3/+1) lies 1.68 eV above the valence-band top, and the uncounted state at a charge of +2 misses being stable by 0.12 eV."], "on_the_method": {"known_error": "This sort of defect wasn't checked systematically, but donors' levels deeper than 0.1 eV were 0.4 eV from measured ones on average, and anion vacancies' 0.6 eV; formation energies were 0.5 eV off for Schottky and Frenkel pairs, nearly all in halides, and a like calculation of neutral oxygen vacancies was 0.8 eV off."}}, "run_times": {"this_property": ["Our DFT code, r²SCAN single point, 2 runs (8 atoms): 5 s (81 k-points) and 8 s (320 k-points) on 4 vCPUs (AMD EPYC).", "Our DFT code, HSE06 single point with band energies (8 atoms, 54 k-points, bands at 2 k-points): 19 s on 16 vCPUs (AMD EPYC).", "Our DFT code, r²SCAN single point with band energies (8 atoms, 160 k-points, bands at 4 k-points): 5 s on 4 vCPUs (AMD EPYC).", "Our DFT code, r²SCAN DFPT Γ-point phonons, permittivity and Born charges with their ground state (8 atoms, 81 k-points, further k-points of its own for the field's response): 23 s on 16 vCPUs (AMD EPYC).", "pydefect, finite-size charge corrections, 30 runs: 2 to 4 s each on 4 vCPUs, summing to 77 s.", "Its runs, timed or not, include those on the perfect crystal, and any on an element, but not those behind its hull of competing phases."]}}